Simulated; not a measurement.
{"formula": "CH10AlFN2O6P2", "space_group": "Cmcm", "property": "spin–orbit splittings at the band edges", "method": {"name": "r²SCAN with spin–orbit coupling", "program": "dft", "known_error": "In our tests on 11 semiconductors with no atom heavier than tellurium, r²SCAN's split-off energies were typically 5% under the measured ones (in Carrier and Wei, arXiv:cond-mat/0403409), while its gaps are usually too narrow, and its spin splittings have had only one test against measurement (Sakano et al., arXiv:1205.3005)."}, "notes": ["The bands, and so the gap, were made self-consistent with spin–orbit coupling, with no atom moved.", "The crystal has an inversion, which with time reversal keeps every level twofold, so no band's spins are split.", "Coordinates of k are in the reciprocal axes of the conventional cell.", "The remaining notes are on the crystal's structure and ground state.", "The gap in r²SCAN+rVV10 is typically 20 to 30% too narrow, by our tests."], "values": {"r²SCAN_gap_without_the_coupling_eV": 6.29, "r²SCAN_gap_with_the_coupling_eV": 6.29, "valence_top_at": "zone-boundary point k = (1, 0, 0)", "conduction_bottom_at": "Γ", "valence_spin_splitting_meV": 0, "valence_spin_splitting_coefficient_α_eV_Å": 0, "conduction_spin_splitting_meV": 0, "conduction_spin_splitting_coefficient_α_eV_Å": 0}, "structure": {"cell": {"a": 16.613, "b": 7.374, "c": 7}, "sites": [["N", "8g", 0.1782, 0.238, 0.25], ["H", "8f", 0, 0.5167, 0.6261], ["H", "8g", 0.1764, 0.3792, 0.25], ["H", "8g", 0.2373, 0.1919, 0.25], ["H", "16h", 0.1477, 0.1944, 0.1301], ["Al", "4a", 0, 0, 0], ["C", "4c", 0, 0.5726, 0.25], ["P", "8g", 0.0885, 0.7166, 0.25], ["O", "8g", 0.1652, 0.6086, 0.25], ["O", "16h", 0.0807, 0.1639, 0.5701], ["F", "4c", 0, 0.0935, 0.25]], "relaxed_in": "r²SCAN+rVV10", "starting_structure": "a measured one from the Crystallography Open Database"}, "ground_state": {"method": "r²SCAN+rVV10", "program": "dft", "energy_above_hull_meV_per_atom": 0, "magnetic_order": "none"}, "notes_on_the_results": {"notes": ["Without the coupling, neither edge is a threefold level that lies clear of the other bands, so no split-off energy is given."]}, "run_times": {"this_property": ["r²SCAN single point (46 atoms, 24 k-points): 11 s on 4 vCPUs (AMD EPYC).", "r²SCAN single point (46 atoms, 90 k-points): 11 s on 16 vCPUs (AMD EPYC).", "r²SCAN single point with band energies, 2 runs (46 atoms, 24 k-points): 8 s (bands at 18 k-points) and 11 s (bands at 33 k-points) on 16 vCPUs (AMD EPYC).", "r²SCAN+SOC single point with band energies (46 atoms, 24 k-points, with a search for the band edges over many further k-points): 25 s on 16 vCPUs (AMD EPYC).", "Together these used 15 vCPU-minutes."]}}